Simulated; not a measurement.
{"formula": "ZnO", "space_group": "P6_3mc", "property": "relaxed structure and ground state", "method": {"name": "revPBE+D3", "program": "dft", "in_general": "The crystal is relaxed with density functional theory in a plane-wave PAW code, using revPBE+D3, with spin. That is revPBE, a GGA functional, with the D3(BJ) correction for dispersion forces. DFT starts from a learned potential's guess (PET-MAD or PET-OMat) where that lies near the starting structure, and from the starting structure too where the guess goes far. A few collinear magnetic orders are tried wherever a moment survives, and the relaxation keeps the starting symmetry unless such an order lowers it. All this is at 0 K, for perfectly ordered crystals, without zero-point energy, spin–orbit coupling or a Hubbard U."}, "values": {"volume_Å3_per_atom": 12.08, "density_g_per_cm3": 5.59, "formation_energy_eV_per_atom": -1.33, "band_gap_eV": 0.85, "least_direct_gap_eV": 0.85, "magnetic_order": "none"}, "structure": {"cell": {"a": 3.256, "c": 5.262}, "sites": [["Zn", "2b", "1/3", "2/3", 0], ["O", "2b", "1/3", "2/3", 0.3787]], "relaxed_in": "revPBE+D3", "starting_structure": "a measured one from the Crystallography Open Database", "before_relaxation": {"space_group": "P6_3mc", "cell": {"a": 3.249, "c": 5.206}, "sites": [["Zn", "2b", "1/3", "2/3", 0], ["O", "2b", "1/3", "2/3", 0.379]]}}, "measured": ["Measured at 298 K: a = 3.249 Å and c = 5.206 Å (Schreyer et al., Journal of Applied Crystallography, 2014; COD 2300450). The relaxed volume is 1.5% larger. In the measured cell, the relaxed fractional coordinates put every atom within 0.01 Å of its measured place."], "notes_on_the_results": {"notes": ["Relaxed ZnO: space group P6_3mc, 4 atoms in the primitive cell, 12.08 Å³ per atom, 5.59 g/cm³", "Neighbours: Zn has 4 O at 1.99 Å [ZnO₄ tetrahedron]. O has 4 Zn at 1.99 Å. The shortest Zn–Zn distance is 3.23 Å.", "Formation energy: −1.330 eV per atom, from hcp Zn (space group P6_3/mmc) and O₂ molecules.", "Magnetism: no moments survive from a start with parallel spins.", "Band gap (revPBE+D3): 0.85 eV, direct, at Γ."]}, "run_times": {"this_calculation": ["revPBE+D3 single point, 3 runs (4 atoms): from 2 s (245 k-points, spin-polarised) to 3 s (1,008 k-points) on 4 vCPUs (Intel Xeon), summing to 8 s.", "revPBE+D3 relaxation (4 atoms, 486 k-points, 5 steps): 6 s on 4 vCPUs (Intel Xeon).", "revPBE+D3 single point with band energies, 2 runs (4 atoms, 600 k-points): 4 s (bands at 188 k-points) and 7 s (bands at 3 k-points) on 4 vCPUs (Intel Xeon).", "s-dftd3, D3 dispersion energies at several volumes (4 atoms): 1 s on 4 vCPUs (AMD EPYC).", "Together these used 1.7 vCPU-minutes."]}}